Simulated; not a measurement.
{"material": "amorphous Zr₅₈Pb₃₇Ba₅ oxide", "family": "optical oxide films and glasses", "design": {"base": "Zr", "second": "Ba", "second_percent": 5, "third": "Pb", "third_percent": 37, "fourth": null, "fourth_percent": 0}, "nominal_atomic_percent": {"Ba": 1.94, "O": 61.24, "Pb": 14.34, "Zr": 22.48}, "method": "One cell of this glass, which learned potentials quenched from the melt and DFT then relaxed. One cell's values scatter about the glass's. Springs kept the hot anions from pairing. So fast a quench leaves more disorder than a real glass has, and the composition may really crystallise or unmix. VASP then calculated the cells in r²SCAN+rVV10 at one k-point, without spin. A cell counts as relaxed if no force is over 0.15 eV/Å. A learned potential proposes how the ions follow a strain or a field, and directions in which it slides are pinned. That can leave one cell's modulus a fifth too high. The moduli are Voigt's averages, an upper bound. Neighbours are counted within 1.32 times the cation's usual distance to its three nearest anions, and their means are over the cations. The mean bond length averages each kind of bond's median. The formation energy is from the elements' crystals and molecules, whose runs had their own cutoff and k-meshes, with no correction. The electrons' responses are plain r²SCAN's. The spectrum is of independent electrons on a finer mesh, with the empty bands raised by HSE06's shift. Tauc's line is fitted where α is 30,000 to 200,000 per cm, and no gap is given where it ends well below the cells' lowest transitions. The index is at 633 nm, from ε∞ in a finite field, with that spectrum's dispersion.", "check_against_measurements": {"summary": "Against measurements on dense films and bulk glasses of oxides and oxynitrides, this method's mean error, and its root-mean-square error in a change, were: density 1% low and 5% (45 cases); Young's modulus 18% low and 21% (29 cases); index 1% high and 3% (34 cases); dielectric constant κ 3% low and 37% (76 cases); Tauc gap 13% low and 23% (31 cases, and 1 with no value). Over amorphous materials of all sorts, they were 1% high and 2% for 50 bond lengths, and 1% high and 13% for 53 coordination numbers. No formation energy or thermal conductivity was compared.", "properties": {"density": {"bar": "met", "least_change_taken_as_resolved": "12%"}, "Young's modulus": {"bar": "missed, with an error in a change of 21% (23% among films), against a bar of 11% and 64% for predicting no change", "least_change_taken_as_resolved": "26%"}, "refractive index": {"bar": "missed, with an error in a change of 4.1% among films, against a bar of 3.5% and 19% for predicting no change", "least_change_taken_as_resolved": "7%"}, "dielectric constant κ": {"bar": "missed, with an error in a change of 37% (45% among films), against a bar of 15% and 90% for predicting no change", "least_change_taken_as_resolved": "57%"}, "Tauc gap": {"bar": "missed, with an error in a change of 23%, against a bar of 9% and 39% for predicting no change", "least_change_taken_as_resolved": "26%"}, "mean bond length": {"bar": "missed, with an error in a change of 2.7% among films, against a bar of 2% and 22% for predicting no change", "least_change_taken_as_resolved": "4%"}, "mean coordination number": {"bar": "missed, with an error in a change of 13% (15% among films), against a bar of 10% and 69% for predicting no change", "least_change_taken_as_resolved": "17%"}}}, "known_limit": "In the comparison with measurements, five of nine films with much La or Zr had a calculated κ of 1.6 to 1.8 times the measured one, though two of LaLuO₃ had a third too little. So a rise in κ that comes from adding either may not be real.", "atoms_in_the_cell": {"Ba": 2, "O": 60, "Pb": 14, "Zr": 22}, "density_g_per_cm3": 6.15, "youngs_modulus_gpa": 49.44, "mean_coordination": 5.474, "mean_bond_length_angstrom": 2.249, "formation_energy_ev_per_atom": -2.893, "bulk_modulus_gpa": 44.278, "shear_modulus_gpa": 18.814, "failures": [], "structure_from_the_learned_potential": {"cubic_cell_side_angstrom": 11.918, "positions_angstrom": {"Ba": [[9.327, 7.819, 0.895], [5.027, 6.916, 0.108]], "O": [[0.665, 7.217, 9.599], [7.175, 4.737, 9.043], [1.414, 9.94, 2.939], [8.763, 2.635, 8.124], [4.465, 4.426, 0.359], [11.421, 11.879, 3.236], [4.708, 11.181, 10.619], [5.873, 4.639, 5.649], [1.545, 7.453, 3.886], [1.78, 4.908, 9.285], [5.157, 3.36, 7.97], [5.956, 1.076, 4.313], [5.74, 1.891, 1.483], [11.184, 1.864, 5.794], [6.085, 10.16, 7.233], [4.249, 8.018, 2.614], [7.412, 0.184, 0.483], [1.797, 7.828, 7.326], [1.784, 9.923, 5.51], [6.953, 8.251, 1.551], [7.541, 10.499, 3.583], [9.6, 4.501, 10.002], [1.727, 10.217, 9.973], [10.705, 6.114, 8.198], [8.65, 0.943, 2.82], [11.216, 7.694, 5.841], [5.341, 10.841, 1.928], [2.27, 6.814, 0.668], [4.587, 5.683, 9.492], [9.843, 10.911, 1.36], [0.788, 11.84, 7.668], [11.467, 5.946, 11.664], [7.322, 6.624, 7.044], [1.406, 0.852, 10.234], [6.774, 0.505, 9.548], [3.722, 1.241, 0.045], [6.602, 1.249, 6.795], [10.878, 10.432, 5.447], [3.732, 0.32, 6.461], [8.788, 2.379, 11.334], [3.153, 7.909, 10.228], [10.337, 0.469, 8.624], [11.141, 9.653, 8.421], [11.549, 9.844, 11.308], [7.699, 5.787, 11.917], [10.596, 9.241, 3.145], [2.624, 9.594, 0.479], [6.473, 7.953, 4.67], [3.733, 3.404, 3.295], [11.744, 3.21, 10.772], [11.512, 3.238, 8.338], [0.33, 8.353, 1.206], [1.211, 11.902, 0.835], [8.988, 0.117, 5.527], [10.781, 0.667, 11.109], [3.996, 6.347, 7.113], [10.989, 2.077, 1.469], [1.838, 3.16, 0.991], [6.148, 2.762, 10.567], [4.653, 10.307, 4.573]], "Pb": [[10.264, 3.863, 6.728], [7.962, 1.993, 5.095], [3.404, 7.848, 5.398], [0.125, 1.988, 3.53], [0.758, 5.343, 1.47], [8.605, 6.54, 9.001], [3.825, 3.69, 10.16], [7.717, 8.898, 6.224], [1.592, 2.003, 8.197], [6.443, 10.258, 9.485], [7.382, 5.928, 4.776], [2.591, 10.408, 7.591], [4.351, 2.964, 5.315], [2.718, 11.412, 4.107]], "Zr": [[0.609, 1.847, 0.098], [5.957, 9.133, 2.937], [5.779, 0.931, 11.447], [10.155, 2.276, 9.738], [2.787, 11.332, 11.376], [10.79, 0.106, 6.659], [5.632, 5.318, 7.667], [0.16, 8.939, 4.554], [11.741, 7.885, 7.739], [11.708, 5.154, 9.87], [1.315, 8.369, 11.192], [9.603, 11.025, 3.722], [11.841, 10.378, 1.5], [5.464, 11.618, 5.917], [2.329, 8.231, 2.172], [11.751, 11.149, 9.738], [3.906, 2.928, 1.437], [6.803, 2.252, 8.493], [9.374, 0.895, 0.831], [6.603, 0.29, 2.501], [2.766, 6.63, 8.809], [7.79, 4.174, 10.937]]}}, "structure_relaxed_by_dft": {"cubic_cell_side_angstrom": 11.837, "positions_angstrom": {"Ba": [[9.319, 7.822, 0.844], [5.014, 6.934, 0.033]], "O": [[0.625, 7.149, 9.505], [7.111, 4.683, 8.976], [1.431, 9.839, 2.928], [8.712, 2.627, 8.043], [4.545, 4.432, 0.307], [11.375, 11.786, 3.244], [4.684, 11.064, 10.531], [5.884, 4.552, 5.596], [1.539, 7.35, 3.876], [1.758, 4.852, 9.178], [5.096, 3.322, 7.898], [5.851, 1.118, 4.283], [5.734, 1.907, 1.471], [11.251, 1.823, 5.818], [6.055, 10.077, 7.177], [4.243, 7.917, 2.602], [7.381, 0.163, 0.497], [1.739, 7.813, 7.254], [1.754, 9.886, 5.483], [6.927, 8.256, 1.503], [7.469, 10.445, 3.609], [9.509, 4.468, 9.963], [1.688, 10.112, 9.925], [10.579, 6.034, 8.116], [8.582, 0.977, 2.831], [11.09, 7.597, 5.781], [5.265, 10.801, 1.904], [2.249, 6.701, 0.65], [4.55, 5.676, 9.385], [9.766, 10.842, 1.399], [0.772, 11.68, 7.664], [11.375, 5.942, 11.586], [7.257, 6.586, 6.989], [1.41, 0.838, 10.17], [6.735, 0.479, 9.467], [3.708, 1.233, 0.049], [6.579, 1.229, 6.74], [10.749, 10.309, 5.43], [3.684, 0.34, 6.468], [8.713, 2.376, 11.293], [3.107, 7.852, 10.122], [10.24, 0.469, 8.592], [10.953, 9.584, 8.37], [11.425, 9.747, 11.254], [7.63, 5.824, 11.787], [10.535, 9.166, 3.122], [2.612, 9.481, 0.487], [6.411, 7.883, 4.627], [3.763, 3.538, 3.256], [11.666, 3.206, 10.739], [11.43, 3.235, 8.312], [0.328, 8.258, 1.221], [1.232, 11.814, 0.864], [8.958, 0.191, 5.492], [10.718, 0.674, 11.06], [3.913, 6.23, 6.978], [10.953, 2.093, 1.494], [1.868, 3.202, 0.958], [6.091, 2.721, 10.483], [4.606, 10.244, 4.538]], "Pb": [[10.22, 3.878, 6.662], [7.896, 2.057, 5.038], [3.449, 7.802, 5.298], [0.224, 1.957, 3.557], [0.69, 5.278, 1.506], [8.506, 6.516, 8.989], [3.792, 3.658, 10.067], [7.699, 8.826, 6.168], [1.604, 1.961, 8.064], [6.438, 10.152, 9.417], [7.362, 5.871, 4.701], [2.608, 10.269, 7.58], [4.247, 2.973, 5.287], [2.686, 11.369, 4.071]], "Zr": [[0.652, 1.845, 0.112], [5.911, 9.083, 2.903], [5.754, 0.895, 11.37], [10.081, 2.281, 9.683], [2.785, 11.23, 11.31], [10.716, 0.076, 6.64], [5.59, 5.286, 7.577], [0.172, 8.86, 4.541], [11.594, 7.827, 7.675], [11.615, 5.107, 9.796], [1.283, 8.266, 11.112], [9.532, 10.949, 3.719], [11.767, 10.297, 1.511], [5.41, 11.558, 5.9], [2.318, 8.108, 2.15], [11.642, 11.065, 9.684], [3.932, 2.979, 1.423], [6.761, 2.247, 8.427], [9.331, 0.917, 0.854], [6.546, 0.312, 2.504], [2.719, 6.576, 8.691], [7.685, 4.154, 10.893]]}}, "run_times": ["melt and quench on the learned potential PET-MAD-S 1.6 (with VASP's single points, to correct its pressure), 6 runs (98 atoms): 7,021 to 8,003 s each on 4 vCPUs (Intel Xeon).", "r²SCAN+rVV10 relaxation in VASP, 6 runs (98 atoms): 350 to 2,526 s each on 16 vCPUs (AMD EPYC, Intel Xeon).", "r²SCAN response to a field in VASP, 4 runs (98 atoms): 1,719 to 8,062 s each on 16 vCPUs (AMD EPYC, Intel Xeon).", "r²SCAN response to a field in VASP (again, by damped steps, as the Born charges had missed their sum rule), 3 runs (98 atoms): 2,583 to 5,744 s each on 16 vCPUs (AMD EPYC, Intel Xeon).", "r²SCAN+rVV10 force constants in VASP, 4 runs (98 atoms): 762 to 1,137 s each on 16 vCPUs (AMD EPYC).", "r²SCAN+rVV10 elastic constants in VASP, 6 runs (98 atoms): 1,183 to 2,705 s each on 16 vCPUs (AMD EPYC, Intel Xeon).", "HSE06 levels in VASP, 4 runs (98 atoms): 408 to 468 s each on 16 vCPUs (AMD EPYC, Intel Xeon).", "r²SCAN optical spectrum in VASP, 4 runs (98 atoms): 883 to 1,866 s each on 16 vCPUs (AMD EPYC, Intel Xeon).", "r²SCAN response to a field in VASP (again, by damped steps, as the Born charges had missed their sum rule), with no result: 5,005 s on 16 vCPUs (AMD EPYC)."]}